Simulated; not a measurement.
{"formula": "MgHfZn2", "space_group": "P4/mmm", "property": "electric field gradients and quadrupole couplings", "method": {"name": "r²SCAN", "program": "dft", "known_error": "In our tests on 74 crystals, 83 quadrupole couplings of various elements lay typically 10% from the measured ones, and within 25% four times in five, though small ones can be far off."}, "notes": ["The gradients are for atoms at rest. Vzz is the tensor's principal value of largest size. A coupling is the size of eQVzz/h, for the isotope's tabulated quadrupole moment Q (Stone, IAEA, INDC(NDS)-0833, 2021).", "Spin–orbit coupling is left out, which can move the gradients at and beside Hf. In our tests it moved some heavy elements' by next to nothing, and Bi's in Bi₂Se₃ by over half."], "caution": "Some of these results are doubtful; see the notes after them.", "structure": {"cell": {"a": 3.098, "c": 7.241}, "sites": [["Mg", "1a", 0, 0, 0], ["Hf", "1b", 0, 0, 0.5], ["Zn", "2h", 0.5, 0.5, 0.2438]], "relaxed_in": "r²SCAN", "starting_structure": "a calculated one from the Alexandria database"}, "values": {"sites": {"Mg": {"Vzz_1e21_V_per_m2": -0.1, "asymmetry": 0.0, "isotope": "25Mg", "quadrupole_coupling_size_MHz": 0.472, "highest_NQR_line_MHz": 0.142}, "Hf": {"Vzz_1e21_V_per_m2": 10.8, "asymmetry": 0.0, "isotope": "177Hf", "quadrupole_coupling_size_MHz": 879, "highest_NQR_line_MHz": 188}, "Zn": {"Vzz_1e21_V_per_m2": -0.88, "asymmetry": 0.0, "Vzz_axis": "along c", "isotope": "67Zn", "quadrupole_coupling_size_MHz": 2.58, "highest_NQR_line_MHz": 0.775}}}, "ground_state": {"method": "r²SCAN", "program": "dft", "energy_above_hull_meV_per_atom": 50, "magnetic_order": "none"}, "notes_on_the_results": {"notes": ["At Mg and Hf, a coarser mesh of k-points may change the gradient by up to a quarter, or by 0.04 × 10²¹ V/m² where it is small."]}, "run_times": {"this_property": ["r²SCAN single point with electric field gradients (4 atoms, 14,256 k-points): 14 s on 16 vCPUs (AMD EPYC).", "r²SCAN single point with electric field gradients (4 atoms, 5,408 k-points): 22 s on 4 vCPUs (AMD EPYC).", "Together these used 5.2 vCPU-minutes."]}}